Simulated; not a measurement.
{"material": "Cu₃Au(111) on HfO₂(001) (baddeleyite structure)", "family": "metal films on oxides and halides", "design": {"metal": "Cu3Au(111)", "substrate": "HfO2(001)"}, "interface": "Cu₃Au(111) on HfO₂(001) (baddeleyite structure)", "metal_structure": "L1₂", "model": "A clean film on a clean face, at 0 K. It is strained to a common cell with at least six of its atoms to a layer, and never to a smaller one or a multiple of that, even where the two lattices match, so it usually meets the face at many different sites. The work of adhesion is the work to part them, or twice the metal's surface energy if that is less. The contact angle follows from it by the Young–Dupré equation.", "method": "r²SCAN+rVV10 with PAW at 450 eV, in the DFT code. The learned potential PET-MAD searched for the face's reconstruction and the film's placing, and DFT relaxed the lowest that it found, with the ceramic's lower half held and the film's outer layers rigid. There is no dipole correction. Each material's crystal and surface energy, and an insulator's band edges, were calculated once beforehand, and aren't among this design's timed runs.", "check_against_measurements": {"summary": "The work of adhesion was compared with published wetting, mostly read at second hand (Harding 1970, Ogino 1973, Li 1992, Gladkikh 2015, and others). Nearly all is of liquid drops, whose works were divided by 0.78, the median ratio of the liquids' measured tensions to the calculated surface energies. On 46 pairs, changes were 0.73 J/m² off, against 0.84 for predicting none, but changes of substrate alone were no better than predicting none, and Fe, Co and Ni on silica came out about 1 J/m² too low. So the least change is supported only for a change of metal. A single contact angle, fitted to all pairs, does better, at 0.60. Pairs that reacted in the laboratory were left out, though some are allowed here, such as Ti on MgO. The angle was not scored, and the height and the barrier are unchecked. Three pairs that were found later, on Y₂O₃ and BaTiO₃, were missed by 0.4 to 0.6 J/m², and leave those figures nearly as they are. Only 16 of the listed crystals were compared, so the rest are unchecked, as are films of Sb, Bi and compounds.", "properties": {"work of adhesion": {"bar": "missed, with an error in a change of 0.73 J/m² where at most 0.45 was allowed, and 73% of signs right where 80% were needed", "least_change_taken_as_resolved": "0.8 J/m²"}}, "failed": {"a work of adhesion's change between two substrates": "an error in a change of 0.68 J/m², against a bar of 0.45 and 0.60 for predicting no change"}}, "known_limit": "The work to part is the strained film's, while the metal's surface energy is the unstrained one. The contact angle, the cap on the work of adhesion and any interface energy therefore mix the two, and may be biased where the strain changes the film's area by over 5%, as it does in this cell. The size of that bias wasn't calculated.", "warnings": ["The film is perfectly ordered, and none of its elements is let gather at a face. Its contact angle is only formal."], "work_of_adhesion_J_per_m2": 0.92, "work_to_part_J_per_m2": 0.92, "work_to_part_before_sides_relax_J_per_m2": 1.23, "work_to_part_by_PET_MAD_J_per_m2": 0.51, "given_back_as_sides_relax_J_per_m2": {"film": 0.13, "ceramic": 0.18}, "contact_angle_degrees": 116, "metal_surface_energy_J_per_m2": 1.63, "ceramic_surface_energy_mean_of_both_faces_J_per_m2": 2.01, "first_layer_above_highest_ceramic_atom_angstrom": 1.95, "first_layer_to_nearest_ceramic_atom": {"Au–O": {"least_angstrom": 2.63, "mean_angstrom": 2.81, "film_atoms": 6, "film_atoms_near_the_least": 5, "near_means_within_angstrom": 0.35}, "Au–Hf": {"least_angstrom": 2.88, "mean_angstrom": 3.33, "film_atoms": 6, "film_atoms_near_the_least": 2, "near_means_within_angstrom": 0.35}, "Cu–O": {"least_angstrom": 1.98, "mean_angstrom": 2.58, "film_atoms": 18, "film_atoms_near_the_least": 8, "near_means_within_angstrom": 0.35}, "Cu–Hf": {"least_angstrom": 2.92, "mean_angstrom": 3.29, "film_atoms": 18, "film_atoms_near_the_least": 9, "near_means_within_angstrom": 0.35}}, "in_the_top_angstrom_of_a_cell_of_the_bare_face": "2 O and 1 Hf", "area_angstrom2": 132.0, "film_principal_strains": [-0.031, -0.0508], "angle_as_laid_between_film_shortest_in_plane_bond_and_face_shortest_repeat_degrees": 0.0, "k_mesh": [5, 1, 1], "electron_barrier_with_HSE06_edges_eV": 1.89, "ceramic_HSE06_gap_on_its_mesh_eV": 5.71, "barrier_range_over_the_middle_atoms_eV": 0.55, "barrier_definition": "The bulk's HSE06 conduction edge, lined up on the electrostatic potential at the slab's middle atoms, less the slab's r²SCAN+rVV10 Fermi level. The range is the span of those atoms' line-ups. That span is between single sites of a thin, relaxed slab, and isn't the mean's error. In 173 test designs the innermost atoms alone moved the mean by at most about 0.25 eV.", "bulk_HSE06_and_r2SCAN_edges_seconds_on_16_CPUs": 60, "crystals": ["HfO₂ is indexed in P21/c, with a = 5.092 Å, b = 5.184 Å, c = 5.259 Å, β = 99.3°, as DFT relaxed it.", "Cu₃Au is indexed in Pm-3m, with a = 3.716 Å, as DFT relaxed it. It started from the Crystallography Open Database's entry 9013496, which PET-MAD relaxed first."], "structure_relaxed_by_PET_MAD": {"cell_angstrom": [[5.092, 0.0, 0.0], [0.0, 25.919, 0.0], [0.0, 0.0, 29.645]], "elements": ["O", "O", "O", "O", "O", "O", "O", "O", "O", "O", "Hf", "Hf", "Hf", "Hf", "Hf", "Hf", "Hf", "Hf", "Hf", "Hf", "O", "O", "O", "O", "O", "O", "O", "O", "O", "O", "O", "O", "O", "O", "O", "O", "O", "O", "O", "O", "Hf", "Hf", "Hf", "Hf", "Hf", "Hf", "Hf", "Hf", "Hf", "Hf", "O", "O", "O", "O", "O", "O", "O", "O", "O", "O", "O", "O", "O", "O", "O", "O", "O", "O", "O", "O", "Hf", "Hf", "Hf", "Hf", "Hf", "Hf", "Hf", "Hf", "Hf", "Hf", "O", "O", "O", "O", "O", "O", "O", "O", "O", "O", "O", "O", "O", "O", "O", "O", "O", "O", "O", "O", "Hf", "Hf", "Hf", "Hf", "Hf", "Hf", "Hf", "Hf", "Hf", "Hf", "O", "O", "O", "O", "O", "O", "O", "O", "O", "O", "Cu", "Cu", "Cu", "Cu", "Cu", "Cu", "Cu", "Cu", "Cu", "Cu", "Cu", "Cu", "Cu", "Cu", "Cu", "Cu", "Cu", "Cu", "Au", "Au", "Au", "Au", "Au", "Au", "Cu", "Cu", "Cu", "Cu", "Cu", "Cu", "Cu", "Cu", "Cu", "Cu", "Cu", "Cu", "Cu", "Cu", "Cu", "Cu", "Cu", "Cu", "Au", "Au", "Au", "Au", "Au", "Au", "Cu", "Cu", "Cu", "Cu", "Cu", "Cu", "Cu", "Cu", "Cu", "Cu", "Cu", "Cu", "Cu", "Cu", "Cu", "Cu", "Cu", "Cu", "Au", "Au", "Au", "Au", "Au", "Au", "Cu", "Cu", "Cu", "Cu", "Cu", "Cu", "Cu", "Cu", "Cu", "Cu", "Cu", "Cu", "Cu", "Cu", "Cu", "Cu", "Cu", "Cu", "Au", "Au", "Au", "Au", "Au", "Au"], "positions_angstrom": [[1.488, 1.514, 5.5], [1.488, 6.698, 5.5], [1.488, 11.882, 5.5], [1.488, 17.066, 5.5], [1.488, 22.25, 5.5], [3.794, 4.166, 5.854], [3.794, 9.35, 5.854], [3.794, 14.534, 5.854], [3.794, 19.718, 5.854], [3.794, 24.902, 5.854], [0.268, 0.239, 6.414], [0.268, 5.422, 6.414], [0.268, 10.606, 6.414], [0.268, 15.79, 6.414], [0.268, 20.974, 6.414], [2.623, 2.762, 6.657], [2.623, 7.946, 6.657], [2.623, 13.13, 6.657], [2.623, 18.314, 6.657], [2.623, 23.498, 6.657], [4.128, 1.546, 7.155], [4.128, 6.73, 7.155], [4.128, 11.913, 7.155], [4.128, 17.097, 7.155], [4.128, 22.281, 7.155], [1.038, 3.871, 7.583], [1.038, 9.055, 7.583], [1.038, 14.238, 7.583], [1.038, 19.422, 7.583], [1.038, 24.606, 7.583], [1.408, 1.202, 8.057], [1.408, 6.386, 8.057], [1.408, 11.57, 8.057], [1.408, 16.754, 8.057], [1.408, 21.938, 8.057], [3.356, 3.508, 8.587], [3.356, 8.692, 8.587], [3.356, 13.876, 8.587], [3.356, 19.06, 8.587], [3.356, 24.244, 8.587], [5.029, 2.372, 8.974], [5.029, 7.555, 8.974], [5.029, 12.739, 8.974], [5.029, 17.923, 8.974], [5.029, 23.107, 8.974], [2.172, 4.947, 9.362], [2.172, 10.131, 9.362], [2.172, 15.315, 9.362], [2.172, 20.499, 9.362], [2.172, 25.683, 9.362], [3.828, 0.927, 9.732], [3.828, 6.111, 9.732], [3.828, 11.295, 9.732], [3.828, 16.479, 9.732], [3.828, 21.663, 9.732], [0.587, 3.844, 10.377], [0.587, 9.028, 10.377], [0.587, 14.212, 10.377], [0.587, 19.395, 10.377], [0.587, 24.579, 10.377], [1.061, 1.323, 10.717], [1.062, 6.498, 10.709], [1.062, 11.693, 10.692], [1.062, 16.875, 10.712], [1.051, 22.053, 10.718], [2.947, 4.235, 11.23], [2.936, 9.43, 11.243], [2.935, 14.618, 11.237], [2.94, 19.79, 11.245], [2.93, 24.981, 11.242], [4.578, 0.225, 11.615], [4.591, 5.396, 11.615], [4.592, 10.584, 11.6], [4.59, 15.757, 11.608], [4.581, 20.951, 11.622], [1.737, 2.827, 12.01], [1.73, 8.001, 12.002], [1.718, 13.193, 11.997], [1.728, 18.369, 12.011], [1.705, 23.568, 11.998], [3.414, 1.67, 12.435], [3.427, 6.858, 12.402], [3.41, 12.05, 12.366], [3.425, 17.224, 12.401], [3.384, 22.405, 12.401], [0.256, 3.958, 12.963], [0.23, 9.128, 12.937], [0.228, 14.326, 12.953], [0.241, 19.501, 12.97], [0.189, 24.673, 12.94], [0.649, 1.288, 13.463], [0.683, 6.494, 13.461], [0.65, 11.653, 13.405], [0.7, 16.842, 13.464], [0.61, 22.01, 13.49], [2.665, 3.673, 13.833], [2.57, 8.781, 13.866], [2.6, 13.997, 13.847], [2.616, 19.184, 13.884], [2.522, 24.356, 13.855], [4.176, 2.445, 14.292], [4.167, 7.624, 14.26], [4.137, 12.769, 14.232], [4.164, 17.937, 14.256], [4.112, 23.177, 14.247], [1.492, 5.018, 14.643], [1.414, 10.173, 14.61], [1.428, 15.328, 14.666], [1.393, 20.494, 14.673], [1.365, 25.706, 14.662], [3.0, 1.018, 15.12], [3.136, 6.143, 15.106], [3.023, 11.347, 15.051], [3.179, 16.434, 15.129], [2.966, 21.773, 15.126], [0.341, 3.571, 15.504], [0.001, 9.004, 15.481], [0.174, 13.927, 15.479], [0.187, 19.073, 15.525], [-0.135, 24.568, 15.466], [7.798, 0.872, 17.136], [5.199, 22.473, 17.582], [7.596, 9.497, 17.651], [5.097, 5.195, 17.596], [7.598, 18.219, 17.639], [5.104, 13.837, 17.457], [6.398, 3.072, 17.283], [4.051, 24.618, 17.328], [6.358, 11.618, 17.6], [3.83, 7.298, 17.642], [6.391, 20.345, 17.643], [3.77, 16.074, 17.171], [5.351, 0.92, 17.686], [7.694, 22.448, 17.046], [5.101, 9.482, 17.432], [7.693, 5.187, 17.584], [5.122, 18.232, 17.406], [7.694, 13.9, 17.669], [3.839, 3.009, 17.641], [6.611, 24.63, 17.594], [3.798, 11.664, 17.549], [6.387, 7.294, 17.43], [3.82, 20.36, 17.618], [6.328, 16.04, 17.504], [5.085, 2.297, 19.838], [7.749, 23.871, 19.73], [5.124, 10.934, 19.726], [7.646, 6.628, 19.789], [5.152, 19.58, 19.795], [7.654, 15.288, 19.767], [3.832, 4.466, 19.814], [6.396, 0.102, 19.847], [3.843, 13.108, 19.756], [6.388, 8.775, 19.75], [3.9, 21.75, 19.798], [6.408, 17.424, 19.788], [7.592, 2.25, 19.683], [5.147, 23.91, 19.743], [7.666, 10.953, 19.805], [5.128, 6.619, 19.768], [7.702, 19.581, 19.825], [5.086, 15.245, 19.701], [6.384, 4.435, 19.764], [3.836, 0.135, 19.647], [6.378, 13.117, 19.785], [3.858, 8.787, 19.778], [6.449, 21.765, 19.792], [3.885, 17.409, 19.672], [7.679, 3.762, 22.0], [5.133, 25.361, 22.0], [7.679, 12.402, 22.0], [5.133, 8.082, 22.0], [7.679, 21.041, 22.0], [5.133, 16.721, 22.0], [3.86, 1.602, 22.0], [6.406, 23.201, 22.0], [3.86, 10.242, 22.0], [6.406, 5.922, 22.0], [3.86, 18.881, 22.0], [6.406, 14.562, 22.0], [5.133, 3.762, 22.0], [7.679, 25.361, 22.0], [5.133, 12.402, 22.0], [7.679, 8.082, 22.0], [5.133, 21.041, 22.0], [7.679, 16.721, 22.0], [6.406, 1.602, 22.0], [3.86, 23.201, 22.0], [6.406, 10.242, 22.0], [3.86, 5.922, 22.0], [6.406, 18.881, 22.0], [3.86, 14.562, 22.0], [7.679, 0.882, 24.145], [5.133, 22.481, 24.145], [7.679, 9.522, 24.145], [5.133, 5.202, 24.145], [7.679, 18.161, 24.145], [5.133, 13.842, 24.145], [6.406, 3.042, 24.145], [3.86, 24.641, 24.145], [6.406, 11.682, 24.145], [3.86, 7.362, 24.145], [6.406, 20.321, 24.145], [3.86, 16.001, 24.145], [5.133, 0.882, 24.145], [7.679, 22.481, 24.145], [5.133, 9.522, 24.145], [7.679, 5.202, 24.145], [5.133, 18.161, 24.145], [7.679, 13.842, 24.145], [3.86, 3.042, 24.145], [6.406, 24.641, 24.145], [3.86, 11.682, 24.145], [6.406, 7.362, 24.145], [3.86, 20.321, 24.145], [6.406, 16.001, 24.145]]}, "structure_relaxed_by_DFT": {"cell_angstrom": [[5.092, 0.0, 0.0], [0.0, 25.919, 0.0], [0.0, 0.0, 29.645]], "elements": ["O", "O", "O", "O", "O", "O", "O", "O", "O", "O", "Hf", "Hf", "Hf", "Hf", "Hf", "Hf", "Hf", "Hf", "Hf", "Hf", "O", "O", "O", "O", "O", "O", "O", "O", "O", "O", "O", "O", "O", "O", "O", "O", "O", "O", "O", "O", "Hf", "Hf", "Hf", "Hf", "Hf", "Hf", "Hf", "Hf", "Hf", "Hf", "O", "O", "O", "O", "O", "O", "O", "O", "O", "O", "O", "O", "O", "O", "O", "O", "O", "O", "O", "O", "Hf", "Hf", "Hf", "Hf", "Hf", "Hf", "Hf", "Hf", "Hf", "Hf", "O", "O", "O", "O", "O", "O", "O", "O", "O", "O", "O", "O", "O", "O", "O", "O", "O", "O", "O", "O", "Hf", "Hf", "Hf", "Hf", "Hf", "Hf", "Hf", "Hf", "Hf", "Hf", "O", "O", "O", "O", "O", "O", "O", "O", "O", "O", "Cu", "Cu", "Cu", "Cu", "Cu", "Cu", "Cu", "Cu", "Cu", "Cu", "Cu", "Cu", "Cu", "Cu", "Cu", "Cu", "Cu", "Cu", "Au", "Au", "Au", "Au", "Au", "Au", "Cu", "Cu", "Cu", "Cu", "Cu", "Cu", "Cu", "Cu", "Cu", "Cu", "Cu", "Cu", "Cu", "Cu", "Cu", "Cu", "Cu", "Cu", "Au", "Au", "Au", "Au", "Au", "Au", "Cu", "Cu", "Cu", "Cu", "Cu", "Cu", "Cu", "Cu", "Cu", "Cu", "Cu", "Cu", "Cu", "Cu", "Cu", "Cu", "Cu", "Cu", "Au", "Au", "Au", "Au", "Au", "Au", "Cu", "Cu", "Cu", "Cu", "Cu", "Cu", "Cu", "Cu", "Cu", "Cu", "Cu", "Cu", "Cu", "Cu", "Cu", "Cu", "Cu", "Cu", "Au", "Au", "Au", "Au", "Au", "Au"], "positions_angstrom": [[1.488, 1.514, 5.5], [1.488, 6.698, 5.5], [1.488, 11.882, 5.5], [1.488, 17.066, 5.5], [1.488, 22.25, 5.5], [3.794, 4.166, 5.854], [3.794, 9.35, 5.854], [3.794, 14.534, 5.854], [3.794, 19.718, 5.854], [3.794, 24.902, 5.854], [0.268, 0.239, 6.414], [0.268, 5.422, 6.414], [0.268, 10.606, 6.414], [0.268, 15.79, 6.414], [0.268, 20.974, 6.414], [2.623, 2.762, 6.657], [2.623, 7.946, 6.657], [2.623, 13.13, 6.657], [2.623, 18.314, 6.657], [2.623, 23.498, 6.657], [4.128, 1.546, 7.155], [4.128, 6.73, 7.155], [4.128, 11.913, 7.155], [4.128, 17.097, 7.155], [4.128, 22.281, 7.155], [1.038, 3.871, 7.583], [1.038, 9.055, 7.583], [1.038, 14.238, 7.583], [1.038, 19.422, 7.583], [1.038, 24.606, 7.583], [1.408, 1.202, 8.057], [1.408, 6.386, 8.057], [1.408, 11.57, 8.057], [1.408, 16.754, 8.057], [1.408, 21.938, 8.057], [3.356, 3.508, 8.587], [3.356, 8.692, 8.587], [3.356, 13.876, 8.587], [3.356, 19.06, 8.587], [3.356, 24.244, 8.587], [5.029, 2.372, 8.974], [5.029, 7.555, 8.974], [5.029, 12.739, 8.974], [5.029, 17.923, 8.974], [5.029, 23.107, 8.974], [2.172, 4.947, 9.362], [2.172, 10.131, 9.362], [2.172, 15.315, 9.362], [2.172, 20.499, 9.362], [2.172, 25.683, 9.362], [3.828, 0.927, 9.732], [3.828, 6.111, 9.732], [3.828, 11.295, 9.732], [3.828, 16.479, 9.732], [3.828, 21.663, 9.732], [0.587, 3.844, 10.377], [0.587, 9.028, 10.377], [0.587, 14.212, 10.377], [0.587, 19.395, 10.377], [0.587, 24.579, 10.377], [1.057, 1.332, 10.696], [1.063, 6.505, 10.684], [1.062, 11.7, 10.672], [1.062, 16.88, 10.686], [1.051, 22.058, 10.686], [2.931, 4.262, 11.233], [2.924, 9.459, 11.247], [2.925, 14.638, 11.235], [2.928, 19.815, 11.244], [2.917, 25.009, 11.24], [4.576, 0.247, 11.631], [4.592, 5.406, 11.626], [4.596, 10.597, 11.614], [4.594, 15.768, 11.618], [4.582, 20.968, 11.629], [1.727, 2.838, 12.037], [1.731, 8.004, 12.014], [1.719, 13.198, 12.014], [1.729, 18.374, 12.022], [1.7, 23.574, 12.002], [3.419, 1.704, 12.396], [3.456, 6.907, 12.345], [3.429, 12.086, 12.325], [3.44, 17.254, 12.353], [3.402, 22.448, 12.338], [0.229, 3.976, 12.953], [0.225, 9.143, 12.922], [0.219, 14.338, 12.938], [0.23, 19.517, 12.949], [0.177, 24.689, 12.918], [0.641, 1.3, 13.433], [0.709, 6.51, 13.422], [0.655, 11.657, 13.382], [0.706, 16.85, 13.425], [0.617, 22.029, 13.433], [2.63, 3.657, 13.839], [2.543, 8.753, 13.884], [2.584, 13.985, 13.852], [2.594, 19.157, 13.882], [2.497, 24.341, 13.848], [4.162, 2.461, 14.301], [4.175, 7.624, 14.251], [4.136, 12.778, 14.231], [4.162, 17.94, 14.244], [4.11, 23.193, 14.225], [1.488, 5.046, 14.668], [1.399, 10.168, 14.627], [1.422, 15.34, 14.675], [1.379, 20.504, 14.652], [1.356, 25.712, 14.662], [3.004, 0.99, 15.049], [3.204, 6.083, 15.008], [3.025, 11.334, 14.986], [3.201, 16.405, 15.051], [2.983, 21.741, 15.01], [0.356, 3.554, 15.467], [-0.054, 9.018, 15.448], [0.188, 13.903, 15.444], [0.174, 19.072, 15.484], [-0.176, 24.589, 15.426], [7.784, 0.857, 17.062], [5.178, 22.466, 17.539], [7.607, 9.475, 17.584], [5.096, 5.181, 17.511], [7.571, 18.224, 17.598], [5.103, 13.836, 17.418], [6.401, 3.041, 17.246], [4.023, 24.591, 17.288], [6.368, 11.605, 17.542], [3.834, 7.284, 17.592], [6.368, 20.355, 17.563], [3.768, 16.065, 17.104], [5.329, 0.892, 17.603], [7.657, 22.438, 16.919], [5.115, 9.475, 17.406], [7.688, 5.16, 17.512], [5.087, 18.211, 17.357], [7.694, 13.899, 17.607], [3.839, 2.982, 17.578], [6.597, 24.62, 17.544], [3.808, 11.659, 17.479], [6.394, 7.271, 17.29], [3.797, 20.36, 17.546], [6.33, 16.034, 17.459], [5.102, 2.297, 19.754], [7.736, 23.882, 19.698], [5.128, 10.929, 19.676], [7.648, 6.625, 19.709], [5.159, 19.582, 19.705], [7.657, 15.288, 19.711], [3.838, 4.475, 19.722], [6.402, 0.11, 19.768], [3.851, 13.11, 19.687], [6.391, 8.762, 19.673], [3.899, 21.745, 19.733], [6.405, 17.424, 19.732], [7.609, 2.26, 19.652], [5.148, 23.914, 19.682], [7.679, 10.952, 19.735], [5.133, 6.619, 19.687], [7.703, 19.59, 19.75], [5.1, 15.25, 19.668], [6.385, 4.437, 19.705], [3.841, 0.139, 19.59], [6.385, 13.112, 19.71], [3.86, 8.783, 19.715], [6.45, 21.771, 19.727], [3.878, 17.41, 19.62], [7.679, 3.759, 21.913], [5.133, 25.359, 21.913], [7.679, 12.399, 21.913], [5.133, 8.079, 21.913], [7.679, 21.039, 21.913], [5.133, 16.719, 21.913], [3.86, 1.599, 21.913], [6.406, 23.199, 21.913], [3.86, 10.239, 21.913], [6.406, 5.919, 21.913], [3.86, 18.879, 21.913], [6.406, 14.559, 21.913], [5.133, 3.759, 21.913], [7.679, 25.359, 21.913], [5.133, 12.399, 21.913], [7.679, 8.079, 21.913], [5.133, 21.039, 21.913], [7.679, 16.719, 21.913], [6.406, 1.599, 21.913], [3.86, 23.199, 21.913], [6.406, 10.239, 21.913], [3.86, 5.919, 21.913], [6.406, 18.879, 21.913], [3.86, 14.559, 21.913], [7.679, 0.879, 24.058], [5.133, 22.479, 24.058], [7.679, 9.519, 24.058], [5.133, 5.199, 24.058], [7.679, 18.159, 24.058], [5.133, 13.839, 24.058], [6.406, 3.039, 24.058], [3.86, 24.639, 24.058], [6.406, 11.679, 24.058], [3.86, 7.359, 24.058], [6.406, 20.319, 24.058], [3.86, 15.999, 24.058], [5.133, 0.879, 24.058], [7.679, 22.479, 24.058], [5.133, 9.519, 24.058], [7.679, 5.199, 24.058], [5.133, 18.159, 24.058], [7.679, 13.839, 24.058], [3.86, 3.039, 24.058], [6.406, 24.639, 24.058], [3.86, 11.679, 24.058], [6.406, 7.359, 24.058], [3.86, 20.319, 24.058], [6.406, 15.999, 24.058]]}, "run_times": ["search of a film's placings with PET-MAD (216 atoms): 336 s on 16 vCPUs (AMD EPYC).", "r²SCAN+rVV10 relaxation of a slab, 5 runs (96 to 216 atoms): 134 to 1,363 s each on 16 vCPUs (AMD EPYC).", "r²SCAN+rVV10 levels of a slab (216 atoms): 295 s on 16 vCPUs (AMD EPYC)."]}